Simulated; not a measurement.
{"what": "Modifying a surface, as before an etch: added HCl, on hydroxylated monoclinic HfO₂(001), with 7.6 bridging OH per nm²", "coverage": "6 HCl molecules in the cell, which is 5.7 per nm², or 3/2 for each (1×1) cell of the unreconstructed face", "series": "The coverage changes, through 1, 2, 4, 6 and 8 in the cell.", "method": "Plane-wave PAW DFT in our DFT code, with a smooth cutoff centred on 570 eV, a Γ-centred 2×2 mesh, a dipole correction, and Gaussian smearing of 0.02 eV, extrapolated to zero. Slabs and gases were relaxed in r²SCAN+rVV10. RPBE, rev-vdW-DF2 and HSE06 are single points on the r²SCAN+rVV10 structures and lattice, and of those only rev-vdW-DF2 has dispersion. The cell keeps the untreated lattice, so a modified layer can be strained. Energies have no zero-point, thermal or spin–orbit terms, and none is a barrier. Each slab's energy had a search for lower electronic states, spin-polarised ones included (a lighter one in HSE06). Each gas is the lowest of a few shapes, in each functional's own lowest spin, which needn't be the measured ground state.", "starting_surface": "Hf₃₂H₁₆O₇₂, over 105.5 Å². The slab was cut from the bulk crystal, with 4 trilayers, of which the lowest is held. Water was split on it, at places that were sought with the learned potential PET-MAD and ranked in r²SCAN+rVV10. Its back has the same ending, which is held too.", "search": "Basin hopping with short anneals, on the learned potentials PET-MAD-XS and PET-MAD-S (1.6), which have no spin, tried 12,732 structures, with the added atoms on the surface, in its bonds and beneath it. From the lowest, 400 more were tried on another learned potential. The lowest structures on like materials, at a neighbouring coverage (after a further search) and with other added elements were also tried here, first on a learned potential. The surface's own atoms could move, but none was added or lost. A structure didn't count if a molecule had come off (but for a hydride that hydrogen bonds hold), if two like added atoms had bonded, if one lay among the held atoms, or if it stood over 6 Å above the starting top. DFT calculated 20 of them and relaxed 16, with PET-MAD-S choosing the optimiser's steps. The lowest in this cell needn't be the real surface's form, nor one that it can reach.", "known_errors": "This surface's values haven't been checked against measurements. On elemental metals, r²SCAN+rVV10 overbound 14 measured adatoms by a mean 12% of their bonds (0.41 eV), and RPBE erred by 5%. Against nine measured enthalpies of reactions among main-group gases, the bare electronic energies were off by a mean 2% (0.16 eV) in r²SCAN+rVV10, 8% in RPBE, 5% in rev-vdW-DF2 and 2% in HSE06. Against four of tungsten's fluorides, which also lack spin–orbit coupling, r²SCAN+rVV10 overbound by a mean 7% (0.9 eV). Removal energies haven't been checked against measurements, and aren't etch rates. They can jump by several eV between coverages, with how well the hole heals. Of about 1,600 whose remaining atoms another calculation also reached, a fifth were over 10% lower with the rest in its lowest known form. RPBE's removal energies can be far below the others'. In one test each on Si, TiN and HfO₂, relaxing the slabs in RPBE at its own volume raised them by 1, 5 and 19% (up to 0.65 eV), which closed under a fifth of that difference. A second search, twice as hard and from another seed, ended over 0.05 eV a cell above or below the first in 3 of 78 plain overlayers, and in 33 of 76 rebuilt layers. Those 33 differed by a median 3% of the mean reaction energy (0.04 eV), and four by over 10%. On the same structures and one k-point, VASP differed from our DFT code by a mean 0.7% in both 173 reaction energies (0.01 eV) and 100 removal energies (0.03 eV). Lower structures can still have been missed. A rebuilt layer's shift of levels depends on the structure that its search ended in, which all the methods share. In 76 such layers a second search moved it by a mean 22% (0.24 eV) in r²SCAN+rVV10, and by up to 2 eV, with a change of sign. It moved 78 plain overlayers' shifts by a mean 4%, and seven of those by 0.05 to 0.5 eV.", "lowest_structure_in_r²SCAN+rVV10": "Back bonds broken in the cell: 2 (2 of them to the starting surface's bridging OH, NHₓ or F). Added atoms that lie beneath a neighbour, other than H on N, O or a halogen: 0. Still whole: 0 of the 6 HCl. A structure with no broken back bond, and no added atom beneath a neighbour, is within 0.01 eV for each added atom, which is too near to rank. Formed, and still on the surface: 2 H₂O (2 bonded to an atom of the surface).", "reaction_energies_eV (negative is downhill)": [{"reaction": "HCl(g) → HCl(surface, split or whole)", "mean_from_the_starting_surface": {"r²SCAN+rVV10": -1.21, "RPBE": -0.4, "rev-vdW-DF2": -1.01, "HSE06": -0.89}, "methods_on_its_sign": "they agree", "mean_from_4_to_6_in_the_cell": {"r²SCAN+rVV10": -0.45, "RPBE": 0.19, "rev-vdW-DF2": -0.36, "HSE06": -0.14}}], "taking_off_an_atom": {"about": "The energy to take one atom of the surface into the gas, alone or with ligands from within 5 Å. PET-MAD-S ranked up to 12 unlike atoms that have enough within that reach, mostly with only their own and the nearest others, and DFT relaxed what the easiest of those left behind. That had no further search, so each value is an upper bound on its reaction's energy in this cell. A lone atom was taken from a modified site. Bonds and moves are net changes, since a like atom can drop into the hole. Only these products were tried.", "from_this_surface": [{"leaves_as": "HfCl₄(g)", "its_unpaired_electrons_in_r²SCAN+rVV10": 0, "energy_eV": {"r²SCAN+rVV10": 3.89, "RPBE": 0.03, "rev-vdW-DF2": 3.06, "HSE06": 2.16}, "methods_on_the_sign": "too near zero to tell", "bonds_cut": {"Hf–Cl": 3, "Hf–O": 6}, "its_ligands": "It had 1 of its 4 ligands, and took 3 from other atoms.", "atoms_tried": 2, "largest_move_of_the_rest_Å": 3.74}, {"leaves_as": "H₂O(g)", "its_unpaired_electrons_in_r²SCAN+rVV10": 0, "energy_eV": {"r²SCAN+rVV10": 1.17, "RPBE": 0.48, "rev-vdW-DF2": 1.01, "HSE06": 0.89}, "methods_on_the_sign": "they agree", "bonds_cut": {"Hf–O": 2, "O–H": 1}, "net_bonds_gained_by_the_rest": {"Hf–Cl": 2}, "its_ligands": "It had 1 of its 2 ligands, and took 1 from other atoms.", "atoms_tried": 9, "largest_move_of_the_rest_Å": 2.52}]}, "the_modified_layer": {"about": "All in r²SCAN+rVV10, as means over each group. For the surface's own atoms, two numbers are the values before and after the modification. Bonds are judged by distance. A back bond joins two of the starting surface's atoms, other than H and terminal groups, and counts as broken once it's 25% longer or another atom has gone into it. ICOHP (more negative for a stronger covalent bond, and not a bond energy) and the bond order ICOBI come from our DFT code's own, still provisional projection, and compare only between bonds of the same elements. Bader's charges are left out where their basins are in doubt. Löwdin's depend on the projection, and show only trends.", "added_atoms": [{"atoms": "2 Cl, held by hydrogen bonds alone", "Bader_charge_e": -0.72, "Löwdin_charge_e": -0.53}, {"atoms": "2 Cl, bonded to 2 Hf", "height_over_those_Å": 1.95, "Bader_charge_e": -0.69, "Löwdin_charge_e": -0.35, "Cl–Hf": {"length_Å": 2.661, "ICOHP_eV": -2.79, "ICOBI": 0.41}}, {"atoms": "2 Cl, bonded to 1 Hf", "height_over_those_Å": 2.28, "Bader_charge_e": -0.71, "Löwdin_charge_e": -0.44, "Cl–Hf": {"length_Å": 2.534, "ICOHP_eV": -3.93, "ICOBI": 0.62}}, {"atoms": "6 H, bonded to 1 O", "height_over_those_Å": 0.73, "Bader_charge_e": 0.63, "Löwdin_charge_e": 0.41, "H–O": {"length_Å": 0.975, "ICOHP_eV": -8.96, "ICOBI": 0.73}}], "lowest_and_highest_added_atom_over_the_starting_top_Å": [0.1, 1.6], "mean_distance_to_the_nearest_like_added_atom_Å": {"Cl": 3.69, "H": 2.72}, "the_surface's_atoms": [{"atoms": "6 Hf, bonded to 1 Cl of the added atoms", "rise_Å": 0.03, "Bader_charge_e": [2.7, 2.72], "change_of_Löwdin_charge_e": -0.03, "back_bonds_an_atom": {"before": 6.3, "kept": 6.0, "broken": 0.3}, "kept_back_bonds": {"to": "O", "length_Å": [2.113, 2.122], "ICOHP_eV": [-4.84, -4.63], "ICOBI": [0.592, 0.545]}}, {"atoms": "6 O, bonded to 1 H of the added atoms", "rise_Å": 0.3, "Bader_charge_e": [-1.28, -1.28], "change_of_Löwdin_charge_e": 0.06, "back_bonds_an_atom": {"before": 2.0, "kept": 1.7, "broken": 0.3}, "kept_back_bonds": {"to": "Hf", "length_Å": [2.014, 2.117], "ICOHP_eV": [-6.24, -4.63], "ICOBI": [0.809, 0.537]}}], "broken_back_bonds_in_the_cell": 2, "held_by_hydrogen_bonds_alone": {"Cl⁻": 2}}, "levels_eV": {"about": "The edges are the highest filled and lowest empty levels on the mesh, from the vacuum over the top face. The whole slab's are often states of its untreated back. They are a thin slab's, which may be surface states, and aren't the bulk's ionisation energy or electron affinity.", "edges": {"r²SCAN+rVV10": {"before": {"whole_slab": [-7.09, -2.26]}, "after": {"whole_slab": [-8.24, -4.08]}}, "HSE06": {"before": {"whole_slab": [-7.82, -1.85]}, "after": {"whole_slab": [-8.85, -3.72]}}}, "rise_of_the_vacuum_level_over_the_held_atoms'_potential": {"r²SCAN+rVV10": 1.8, "RPBE": 1.81, "rev-vdW-DF2": 1.69, "HSE06": 1.84}}, "other_structures": {"others_that_r²SCAN+rVV10_relaxed_to_within_0.01_to_0.2_eV_a_cell": 7, "some_with_other_sites_or_bonds (which needn't be the next lowest)": [{"r²SCAN+rVV10_energy_above_this_one_eV_a_cell": 0.09, "added_atoms": "6 H bonded to 1 O; 4 Cl bonded to 1 Hf; 2 Cl bonded to 2 Hf. Broken bonds of the surface's own: 4."}, {"r²SCAN+rVV10_energy_above_this_one_eV_a_cell": 0.11, "added_atoms": "4 Cl bonded to 1 Hf; 4 H bonded to 1 O; 2 Cl bonded to 1 H; 2 H bonded to 1 Cl. Broken bonds of the surface's own: 0."}]}, "structure": {"about": "Relaxed in r²SCAN+rVV10, in Cartesian Å, and without its 76 deepest atoms.", "cell": [[10.179, 0.0, 0.0], [0.0, 10.368, 0.0], [0.0, 0.0, 31.0]], "added": ["Cl 0.84 8.61 15.07", "Cl 0.84 3.43 15.07", "H 9.93 1.76 14.28", "H 9.93 6.94 14.28", "Cl 4.63 0.90 14.18", "Cl 4.63 6.08 14.18", "H 2.25 1.44 13.68", "H 2.25 6.62 13.68", "Cl 7.86 3.66 13.61", "Cl 7.86 8.84 13.61", "H 7.10 1.14 13.58", "H 7.10 6.33 13.58"], "others": ["H 10.01 0.20 14.56", "H 10.01 5.39 14.56", "O 9.61 0.87 13.96", "O 9.61 6.06 13.96", "H 2.59 3.75 13.79", "H 2.59 8.93 13.79", "H 0.49 3.97 13.29", "H 0.49 9.15 13.29", "H 5.80 4.52 12.98", "H 5.80 9.71 12.98", "O 2.89 8.93 12.86", "O 2.89 3.75 12.86", "O 2.14 1.23 12.74", "O 2.14 6.42 12.74", "O 7.29 1.13 12.63", "O 7.29 6.31 12.63", "O 0.33 4.10 12.30", "O 0.33 9.28 12.30", "O 5.51 4.26 12.09", "O 5.51 9.45 12.09", "Hf 8.97 5.39 11.90", "Hf 8.97 0.21 11.90", "Hf 3.76 0.22 11.90", "Hf 3.76 5.41 11.90", "Hf 6.69 2.72 11.42", "Hf 6.69 7.91 11.42", "Hf 1.68 2.80 11.42", "Hf 1.68 7.98 11.42", "O 10.13 1.62 11.12", "O 10.13 6.81 11.12", "O 4.99 1.68 11.11", "O 4.99 6.87 11.11", "O 8.26 3.93 10.56", "O 8.26 9.11 10.56", "O 3.21 3.96 10.41", "O 3.21 9.14 10.41", "O 2.68 1.27 10.22", "O 2.68 6.46 10.22", "O 7.81 1.26 10.20", "O 7.81 6.45 10.20", "O 0.82 8.75 9.63", "O 0.82 3.57 9.63", "O 5.99 3.44 9.54", "O 5.99 8.63 9.54"]}, "run_times": ["r²SCAN+rVV10 relaxation of the starting surface in our DFT code, with other functionals' single points (120 atoms): 681 s on 16 vCPUs (AMD EPYC).", "r²SCAN+rVV10 relaxations of a gas in our DFT code, with other functionals' single points, 3 runs (2 to 5 atoms): 191 to 800 s each on 8 vCPUs (AMD EPYC).", "relaxations with the treatment undone, on the learned potential PET-MAD-S (1.6): 36 s on 16 vCPUs (AMD EPYC 9755).", "HSE06 single points in our DFT code, from r²SCAN+rVV10's states, 2 runs (120 to 132 atoms): 62 to 125 s each on one H200.", "basin hopping on the learned potentials PET-MAD-XS and PET-MAD-S (1.6), 3 runs (132 atoms): 3,000 to 4,276 s each on 16 vCPUs (AMD EPYC).", "random changes to structures, with no calculation, 2 runs: 7 to 10 s each on 4 vCPUs (AMD EPYC).", "relaxations with a learned potential, and not DFT, 5 runs (132 atoms): 2 to 33 s each on one shared H100.", "r²SCAN+rVV10 relaxations of a coverage's candidates in our DFT code, with other functionals' single points (132 atoms): 3,610 s on 16 vCPUs (AMD EPYC).", "r²SCAN+rVV10 relaxations of the surfaces that products leave behind, in our DFT code, with other functionals' single points (127 atoms): 1,799 s on 16 vCPUs (AMD EPYC)."]}